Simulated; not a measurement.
{"formula": "Ba2AmWO6", "space_group": "C2/m", "property": "magnetic ordering temperature, exchange couplings and magnons", "method": {"name": "r²SCAN+U (U = 3 eV on W) fit to collinear orders' energies, with a classical Monte Carlo", "program": "The DFT code and UppASD 6.0.2", "known_error": "On oxides and fluorides with a U it was mostly too low, and came within a quarter of the measured ordering temperature for 7 of 9 in our first test but only 1 of 11 in a second, where it gave 0.1 to 2 times the measured one, and it was far too high for a ferromagnetic iodide."}, "notes": ["The couplings are from the energies of collinear orders, with the relaxed crystal held. 28 runs were made, in cells of up to 40 atoms. The k-meshes have 32 to 72 points.", "The Curie–Weiss temperature is much rougher than an ordering temperature, and can have the wrong sign where couplings compete.", "With a U the couplings and magnons may still be too strong. Classical spins order too low, which can hide that in the temperature.", "The remaining notes are on the crystal's structure and ground state.", "The crystal's structure is within 0.1 Å of space group I4/m.", "Nearly all the compounds of Am from which the hull is built are copies of like elements' compounds, so a missing competing phase is likelier than usual.", "A partly filled 5f shell has several states in r²SCAN, and a calculation can end in one that is up to 0.1 eV per atom above the lowest, with another gap and another ranking of the magnetic orders. An order of the 5f electrons can distort a crystal far more here than it really does: in our tests it strained a cubic one by 3.5%. In our tests against measurement, r²SCAN bound trivalent americium too weakly, by about 0.8 eV for each Am atom, and tetravalent by 0.4. So it can make americium divalent where it really isn't.", "The ground state's moments on americium are the spins alone, without the orbital moments that spin–orbit coupling brings. In trivalent americium, the usual kind, the orbital moment cancels the spin, so americium may really have no moment.", "r²SCAN puts the filled 5f levels of americium too high and the empty ones too low, so the real gap may be much wider than r²SCAN's, as it was by 1.5 to 2 eV in our tests of three dioxides.", "The ground state's two gaps alone don't show whether spin–orbit coupling has inverted the bands.", "With spin–orbit coupling a gap in r²SCAN+U is usually too narrow, unless the bands are inverted, so it needn't be nearer the real one than the gap without.", "The magnetic orders were compared without spin–orbit coupling, which is strong on W, and can change which is lowest.", "r²SCAN+U can choose the wrong magnetic order, or give one to a crystal that really has none."], "caution": "Some of these results are doubtful; see the notes after them.", "values": {"neel_temperature_K": null}, "structure": {"cell": {"a": 8.468, "b": 8.671, "c": 5.981, "beta": 134.94}, "sites": [["Ba", "4g", 0, 0.2523, 0], ["Am", "2c", 0, 0, 0.5], ["W", "2d", 0, 0.5, 0.5], ["O", "4h", 0, 0.2675, 0.5], ["O", "4i", 0.2378, 0, 0.053], ["O", "4i", 0.3057, 0, 0.5815]], "relaxed_in": "r²SCAN+U (U = 3 eV on W)", "starting_structure": "a calculated one, made by putting other elements into a structure from the Materials Project or the Crystallography Open Database, with its cell estimated from like compounds, by learned potentials and a fit to DFT's volumes"}, "ground_state": {"method": "r²SCAN+U", "program": "dft", "energy_above_hull_meV_per_atom": 20, "magnetic_order": "antiferromagnetic"}, "notes_on_the_results": {"notes": ["The fit is too poor for any of the figures below to be given as a value. Such a misfit comes from couplings of more than two spins, from orbitals that are filled differently in different orders, or from longer couplings than could be fitted.", "They are fitted to E = −Σ J e·e over pairs of unit vectors, so a positive J favours parallel spins. There are 7 couplings, out to 6.0 Å, which take in those of longer bonds. Of the couplings, 6 are too small to tell from none, and taken as none. The fit misses the energies by 7.9 meV per spin, where those energies span 44 meV per spin. The spins are Am 6.0 and W 1.0 μB, by the orders' net moments. Spin–orbit coupling is left out, and the functional describes the f moments of Am badly, so what follows may be far from the truth.", "The chief couplings in meV, each with the first atom's number of such neighbours: Am–W +10.8 (2 at 4.34 Å).", "All of one atom's couplings add up to: Am +21.5, W +21.5 meV.", "In the model this order is stable against every small turn, so no spiral, canting or other order lies lower.", "In a classical Monte Carlo (UppASD) it orders at 2.2 K, against 83 K in mean field. Its couplings of over a twentieth of the strongest join the spins only into chains. The Monte Carlo's figure then rests on what little holds the order together, and on the shape of the sample that was simulated, so it isn't given as a value. Whether and where the real crystal orders would also depend on quantum fluctuations and on the anisotropy, which is left out. The Curie–Weiss temperature is +27 K for these classical spins.", "Magnons, by UppASD's linear spin-wave theory without anisotropy: their band is 50 meV wide, and a softer mode lies below the long waves, so no speed is given for them.", "With the same couplings, quantum spins that all had one S would have mean-field and Curie–Weiss temperatures (S + 1)/S times as large as these classical ones. But the model's moments differ in size, and if the real spins do too, no such factor holds.", "The remaining notes are on the crystal's structure and ground state.", "The crystal's relaxation began in space group I4/m with 10 atoms in the primitive cell, and didn't keep that symmetry.", "The lowest calculated mixture of competing phases rests on the fitted energy of W, with which that metal's compounds are usually off by 0.1 eV for each of its atoms, and seldom by over 0.3. Alloys and other metal-rich compounds of W are left out in r²SCAN+U, and one of them might lower the mixture.", "Against the structure on which the magnetic orders were first compared, the lowest one's relaxation shifts atoms by up to 0.07 Å."]}, "run_times": {"this_property": ["r²SCAN+U single point, 28 runs (spin-polarised): from 30 s (20 atoms, 72 k-points) to 28 min (40 atoms, 32 k-points) on 16 vCPUs (Intel Xeon), summing to 2.4 h.", "UppASD, classical Heisenberg Monte Carlo temperature scan with the model's ground state and spin waves (4 spins and 4 couplings per cell, supercells of some thousands of spins): 22 s on 16 vCPUs (Intel Xeon).", "Together these used 38 vCPU-hours."]}}